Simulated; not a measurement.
{"formula": "SmCu2In", "space_group": "Fm-3m", "property": "Bader charges", "method": {"name": "r²SCAN, with Bader's analysis of the density", "program": "our DFT code", "known_error": "In our tests on ten compounds of lanthanides with 4f in the core, our DFT code's charge on the lanthanide was 0.03 to 0.08 e higher than VASP's, and no other element's differed by more."}, "notes": ["A Bader charge is not an oxidation state: in a salt it's usually smaller, and in an alloy it also counts how the atoms share the space.", "Our own script averages the atoms' charges, and gives any maximum of the density on a bond between two like atoms of a non-metal or metalloid to those atoms.", "Electrons between the atoms, as in an electride, count as an atom's unless the density has a maximum there.", "The remaining notes are on the crystal's structure and ground state.", "Sm is calculated as trivalent, with its 4f electrons held in the core, so their moment and levels are left out. Its PAW file is pslibrary's, regenerated with an added f projector that was set by agreement with VASP."], "values": {"mean_charges_e": {"Sm": 1.38, "Cu": -0.58, "In": -0.21}, "mean_basin_volumes_Å3": {"Sm": 17.8, "Cu": 17.3, "In": 21.8}}, "structure": {"cell": {"a": 6.669}, "sites": [["Sm", "4a", 0, 0, 0], ["Cu", "8c", 0.25, 0.25, 0.25], ["In", "4b", 0.5, 0.5, 0.5]], "relaxed_in": "r²SCAN", "starting_structure": "a measured one from the Crystallography Open Database"}, "ground_state": {"method": "r²SCAN", "program": "our DFT code", "energy_above_hull_meV_per_atom": 24, "magnetic_order_without_4f_moments": "none"}, "run_times": {"this_property": ["Our DFT code, r²SCAN single point with Bader charges (4 atoms, 14×14×14 k-mesh): 24 s on 4 vCPUs (Intel Xeon)."]}}